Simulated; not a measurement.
{"formula": "Ba2FeWO6", "space_group": "R-3m", "property": "vacancy", "of": {"defect": "Fe vacancy", "charge": 0}, "method": {"name": "r²SCAN+U (U = 2.5 eV on Fe and 3 eV on W) supercell, relaxed in a fixed cell", "program": "dft", "known_error": ""}, "notes": ["It is in an antiferromagnetic supercell of 80 atoms that repeats every 11.6 Å.", "With a U, the energy of elemental Fe has a shift that is fitted to measured formation enthalpies.", "Only the neutral defect was calculated, though in a crystal with a gap a charged one may cost less.", "The values leave out spin–orbit coupling.", "The remaining notes are on the crystal's structure and ground state.", "In our tests on oxides, the gap in r²SCAN with a U missed measured ones by 0.5 eV on average, and was about as often too wide as too narrow.", "r²SCAN+U can choose the wrong magnetic order, or give one to a crystal that really has none."], "caution": "Some of these results are doubtful; see the notes after them.", "structure": {"cell": {"a": 5.86, "c": 28.261}, "sites": [["Ba", "6c", 0, 0, 0.1287], ["Ba", "6c", 0, 0, 0.283], ["Fe", "6c", 0, 0, 0.4063], ["W", "3a", 0, 0, 0], ["W", "3b", 0, 0, 0.5], ["O", "18h", 0.1555, 0.8445, 0.0389], ["O", "18h", 0.1554, 0.8446, 0.4602]], "relaxed_in": "r²SCAN+U (U = 2.5 eV on Fe and 3 eV on W)", "starting_structure": "a calculated one from the Alexandria database"}, "values": {"formation_energy_with_its_atom_put_in_its_element_eV": 0.56, "element_as": "Fe's fitted energy", "change_of_net_moment_muB": 4.0}, "ground_state": {"method": "r²SCAN+U", "program": "dft", "energy_above_hull_meV_per_atom": 41, "magnetic_order": "antiferromagnetic"}, "notes_on_the_results": {"notes": ["Relaxing moves the nearest atoms: 6 O by 0.09 Å outwards on average.", "The crystal's gap in r²SCAN+U is 1.91 eV, and the vacancy leaves 4.0 empty states in it, about 1.4 eV above the valence band (from 1.2 to 1.6 eV in this cell). Further empty levels lie down to about 0.2 eV under the conduction band.", "If Fe's charge in the crystal is +2, as was assumed, its vacancy leaves two holes. A U can hold them on single atoms, so relaxations were started with them on chosen atoms, and with none chosen. In the lowest, they go mainly to 1 Fe at 5.3 Å and 1 Fe at 5.9 Å from the empty site. The moment within those atoms' spheres is 3.9 μB, against 3.5 in the crystal. Every start ended in that state. No start put a lone hole on a single anion. Other placements may be lower.", "A learned potential (PET-OMat) gave DFT its first guess, and found no other low minimum by pushing the atoms around this vacancy. Four further starting structures for DFT had a new bond between two of the vacancy's anions, or one anion moved into the empty site. One of the second kind gave the lowest form. Also relaxed: the same site from its first guess, 0.07 eV higher (its largest move is W's 0.24 Å); the same site from a starting structure with bonded anions, 4.36 eV higher (its largest move is O's 0.70 Å and its shortest new contact is O–O at 1.50 Å).", "The crystal lies above a mixture that has elemental Fe, so Fe's chemical potential in it may be above the element's, which would raise the energy by as much.", "The remaining notes are on the crystal's structure and ground state.", "The crystal lies 41 meV per atom above another structure of this formula, one from the Materials Project in space group C2/c."]}, "run_times": {"this_property": ["The learned potential PET-OMat, relaxations of a supercell with a vacancy (79 atoms, 1 defect position): 77 s on 16 vCPUs (AMD EPYC).", "r²SCAN+U relaxation in a fixed cell, 11 runs (9 k-points, spin-polarised): from 1.8 min (80 atoms, 7 steps) to 26 min (79 atoms, 23 steps) on 16 vCPUs, summing to 2.0 h.", "r²SCAN+U single point, 5 runs (spin-polarised): from 35 s (40 atoms, 32 k-points) to 2.9 min (80 atoms, 16 k-points) on 16 vCPUs, summing to 6.0 min.", "Together these used 34 vCPU-hours.", "Its runs, timed or not, include those on the perfect crystal, but not any shared ones behind its element's energy."]}}